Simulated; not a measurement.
{"formula": "C15H5NO9Ru3S", "space_group": "P-1", "property": "electric field gradients and quadrupole couplings", "method": {"name": "r²SCAN+rVV10", "program": "dft", "known_error": "In our tests on 74 crystals, 83 quadrupole couplings of various elements lay typically 10% from the measured ones, and within 25% four times in five, though small ones can be far off."}, "notes": ["The gradients are for atoms at rest. Vzz is the tensor's principal value of largest size. A coupling is the size of eQVzz/h, for the isotope's tabulated quadrupole moment Q (Stone, IAEA, INDC(NDS)-0833, 2021). A site's number counts its element's sites in the structure's order.", "Our tests had no ²H, and no ¹⁴N in a molecule. Where water or a CH₃, NH₃ or NH₄ group turns, a measured coupling is an average, and can be far smaller.", "The remaining notes are on the crystal's structure and ground state.", "In a crystal of molecules, the gap in r²SCAN+rVV10 was typically 35 to 45% narrower than by G₀W₀ in our tests."], "caution": "Some of these results are doubtful; see the notes after them.", "values": {"sites": {"N": {"Vzz_1e21_V_per_m2": 2.47, "asymmetry": 0.83, "Vzz_axis": "at 19° to its shortest bond (to C)", "isotope": "14N", "quadrupole_coupling_size_MHz": 1.22, "highest_NQR_line_MHz": 1.17}, "H1": {"Vzz_1e21_V_per_m2": 2.91, "asymmetry": 0.06, "isotope": "2H", "quadrupole_coupling_size_MHz": 0.201, "highest_NQR_line_MHz": 0.153}, "H2": {"Vzz_1e21_V_per_m2": 2.89, "asymmetry": 0.07, "isotope": "2H", "quadrupole_coupling_size_MHz": 0.2, "highest_NQR_line_MHz": 0.153}, "H3": {"Vzz_1e21_V_per_m2": 2.94, "asymmetry": 0.06, "isotope": "2H", "quadrupole_coupling_size_MHz": 0.203, "highest_NQR_line_MHz": 0.156}, "H4": {"Vzz_1e21_V_per_m2": 2.89, "asymmetry": 0.05, "isotope": "2H", "quadrupole_coupling_size_MHz": 0.2, "highest_NQR_line_MHz": 0.153}, "H5": {"Vzz_1e21_V_per_m2": 2.91, "asymmetry": 0.06, "isotope": "2H", "quadrupole_coupling_size_MHz": 0.201, "highest_NQR_line_MHz": 0.154}, "Ru1": {"Vzz_1e21_V_per_m2": 6.65, "asymmetry": 0.61, "isotope": "101Ru", "quadrupole_coupling_size_MHz": 74.0, "highest_NQR_line_MHz": 20.9}, "Ru2": {"Vzz_1e21_V_per_m2": -3.21, "asymmetry": 0.4, "isotope": "101Ru", "quadrupole_coupling_size_MHz": 35.7, "highest_NQR_line_MHz": 10.4}, "Ru3": {"Vzz_1e21_V_per_m2": -5.65, "asymmetry": 1.0, "isotope": "101Ru", "quadrupole_coupling_size_MHz": 62.8, "highest_NQR_line_MHz": 16.6}, "C1": {"Vzz_1e21_V_per_m2": -6.36, "asymmetry": 0.02}, "C2": {"Vzz_1e21_V_per_m2": -6.34, "asymmetry": 0.02}, "C3": {"Vzz_1e21_V_per_m2": 2.86, "asymmetry": 0.21}, "C4": {"Vzz_1e21_V_per_m2": 2.17, "asymmetry": 0.34}, "C5": {"Vzz_1e21_V_per_m2": -6.77, "asymmetry": 0.05}, "C6": {"Vzz_1e21_V_per_m2": -6.66, "asymmetry": 0.04}, "C7": {"Vzz_1e21_V_per_m2": 2.68, "asymmetry": 0.12}, "C8": {"Vzz_1e21_V_per_m2": -2.71, "asymmetry": 0.48}, "C9": {"Vzz_1e21_V_per_m2": 3.07, "asymmetry": 0.14}, "C10": {"Vzz_1e21_V_per_m2": 2.32, "asymmetry": 0.28}, "C11": {"Vzz_1e21_V_per_m2": -6.68, "asymmetry": 0.07}, "C12": {"Vzz_1e21_V_per_m2": -6.6, "asymmetry": 0.05}, "C13": {"Vzz_1e21_V_per_m2": -6.19, "asymmetry": 0.07}, "C14": {"Vzz_1e21_V_per_m2": -6.44, "asymmetry": 0.08}, "C15": {"Vzz_1e21_V_per_m2": -6.53, "asymmetry": 0.08}, "O1": {"Vzz_1e21_V_per_m2": -1.41, "asymmetry": 0.4, "isotope": "17O", "quadrupole_coupling_size_MHz": 0.876, "highest_NQR_line_MHz": 0.255}, "O2": {"Vzz_1e21_V_per_m2": -1.78, "asymmetry": 0.48, "isotope": "17O", "quadrupole_coupling_size_MHz": 1.1, "highest_NQR_line_MHz": 0.318}, "O3": {"Vzz_1e21_V_per_m2": -1.94, "asymmetry": 0.26, "isotope": "17O", "quadrupole_coupling_size_MHz": 1.2, "highest_NQR_line_MHz": 0.356}, "O4": {"Vzz_1e21_V_per_m2": -1.46, "asymmetry": 0.58, "isotope": "17O", "quadrupole_coupling_size_MHz": 0.907, "highest_NQR_line_MHz": 0.257}, "O5": {"Vzz_1e21_V_per_m2": -1.86, "asymmetry": 0.56, "isotope": "17O", "quadrupole_coupling_size_MHz": 1.15, "highest_NQR_line_MHz": 0.327}, "O6": {"Vzz_1e21_V_per_m2": 1.71, "asymmetry": 0.98, "isotope": "17O", "quadrupole_coupling_size_MHz": 1.06, "highest_NQR_line_MHz": 0.28}, "O7": {"Vzz_1e21_V_per_m2": 2.1, "asymmetry": 0.75, "isotope": "17O", "quadrupole_coupling_size_MHz": 1.3, "highest_NQR_line_MHz": 0.359}, "O8": {"Vzz_1e21_V_per_m2": 1.32, "asymmetry": 0.82, "isotope": "17O", "quadrupole_coupling_size_MHz": 0.818, "highest_NQR_line_MHz": 0.223}, "O9": {"Vzz_1e21_V_per_m2": 1.58, "asymmetry": 0.29, "isotope": "17O", "quadrupole_coupling_size_MHz": 0.978, "highest_NQR_line_MHz": 0.289}, "S": {"Vzz_1e21_V_per_m2": -8.14, "asymmetry": 0.54, "isotope": "33S", "quadrupole_coupling_size_MHz": 13.7, "highest_NQR_line_MHz": 7.16}}}, "structure": {"cell": {"a": 9.455, "b": 9.973, "c": 10.382, "alpha": 93.06, "beta": 93.12, "gamma": 98.92}, "sites": [["N", "2i", 0.2255, 0.2409, 0.3059], ["H", "2i", 0.0256, 0.6039, 0.3703], ["H", "2i", 0.0167, 0.3564, 0.4002], ["H", "2i", 0.1434, 0.3344, 0.8005], ["H", "2i", 0.3574, 0.2371, 0.7375], ["H", "2i", 0.4, 0.1987, 0.5077], ["Ru", "2i", 0.1386, 0.0452, 0.2324], ["Ru", "2i", 0.2392, 0.3807, 0.1636], ["Ru", "2i", 0.4071, 0.1888, 0.2117], ["C", "2i", 0.0508, 0.4188, 0.1424], ["C", "2i", 0.0581, 0.9412, 0.7788], ["C", "2i", 0.0688, 0.3537, 0.6039], ["C", "2i", 0.0928, 0.3327, 0.4744], ["C", "2i", 0.1153, 0.8658, 0.1493], ["C", "2i", 0.138, 0.9685, 0.3974], ["C", "2i", 0.1626, 0.3183, 0.6996], ["C", "2i", 0.2113, 0.2743, 0.438], ["C", "2i", 0.2824, 0.2638, 0.6641], ["C", "2i", 0.3072, 0.2425, 0.5346], ["C", "2i", 0.3112, 0.4725, 0.0183], ["C", "2i", 0.3086, 0.5377, 0.2762], ["C", "2i", 0.447, 0.0333, 0.2956], ["C", "2i", 0.4588, 0.6775, 0.6893], ["C", "2i", 0.4668, 0.8316, 0.9212], ["O", "2i", 0.0654, 0.5622, 0.8704], ["O", "2i", 0.1056, 0.7577, 0.1035], ["O", "2i", 0.1419, 0.9236, 0.4961], ["O", "2i", 0.1753, 0.9253, 0.7874], ["O", "2i", 0.3476, 0.6346, 0.3403], ["O", "2i", 0.3596, 0.5209, 0.9301], ["O", "2i", 0.3793, 0.5977, 0.6285], ["O", "2i", 0.3973, 0.8436, 0.0068], ["O", "2i", 0.4823, 0.9448, 0.3488], ["S", "2i", 0.2112, 0.1636, 0.0477]], "relaxed_in": "r²SCAN+rVV10", "starting_structure": "a measured one from the Crystallography Open Database"}, "ground_state": {"method": "r²SCAN+rVV10", "program": "dft", "energy_above_hull_meV_per_atom": 247, "magnetic_order": "none"}, "notes_on_the_results": {"notes": ["By Löwdin's projections, N's p orbital along the axis of Vzz holds 1.26 electrons, and the two across it 1.43 each on average. These counts move charge from anions to cations, so they compare only between sites with like neighbours, and to about 0.03 electron. In our tests an imbalance of under 0.2 electron followed the gradient poorly.", "Where the asymmetry is near 1, Vzz's sign and axis say little."]}, "run_times": {"this_property": ["r²SCAN+rVV10 single point with electric field gradients (68 atoms, 48 k-points): 56 s on 16 vCPUs (Intel Xeon).", "r²SCAN+rVV10 single point (68 atoms, 48 k-points): 69 s on 16 vCPUs (AMD EPYC).", "Together these used 33 vCPU-minutes."]}}